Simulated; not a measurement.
{"formula": "Fr2ZrW3O12", "space_group": "C2", "property": "point defect", "of": {"defect": "interstitial H"}, "method": {"name": "r²SCAN supercell at one k-point, searched from several starting structures in PBEsol, corrected for its size, and set against HSE06's band edges", "program": "VASP 6.6.1, with our DFT code for the band edges and the permittivity, and pydefect 0.10.1 for the correction", "known_error": "This sort of defect wasn't checked systematically, but donors' levels deeper than 0.1 eV were 0.4 eV from measured ones on average, and anion vacancies' 0.6 eV; formation energies were 0.5 eV off for Schottky and Frenkel pairs, nearly all in halides, and a like calculation of neutral oxygen vacancies was 0.8 eV off."}, "notes": ["Charges from +1 to −1 were calculated, in a supercell of 72 atoms whose images lie 10.5 Å apart. There, at one mean-value k-point, away from Γ, VASP relaxed eleven defect structures with PBEsol, and then, with r²SCAN, the best at each charge that the defect held. A relaxation stops, often at its first step in the second functional, once it is predicted to gain under 4 meV more in the first or 8 meV in the second, and that gain is counted. One that runs out of steps may have up to 50 meV left. The size correction (after Kumagai and Oba) uses a static permittivity of 19 to 26 by axis.", "Only its likeliest places were calculated, so a lower one may have been missed. Only the nearest neighbours are listed, so longer bonds may be left out. In such a compound of W, HSE06's gap may be too wide as well as too narrow, and the levels' depths err with it. The edges' error also passes into the formation energies of charged states, and of those with a shallow or localised carrier.", "The remaining notes are on the crystal's structure and ground state.", "Nearly all the compounds of Fr from which the hull is built are copies of like elements' compounds, so a missing competing phase is likelier than usual.", "In a wide-gap oxide of Ti, V, Nb, Ta, Mo or W, the gap in r²SCAN is typically 0 to 15% below the measured edge of absorption, by our tests."], "caution": "Some of these results are doubtful; see the notes after them.", "values": {"host_band_gap_eV": 4.39, "stable_charges": [1, 0], "further_charges_may_be_stable": true, "transition_levels": [{"charges": "+1/0", "above_valence_band_eV": 3.46, "below_conduction_band_eV": 0.92, "kind": "electron localised at the defect"}], "formation_energy_with_fermi_level_at_valence_band_top_eV": {"+1": -2.28, "0": 1.19}, "formation_energy_with_fermi_level_in_mid_gap_eV": -0.08, "growth_for_these_energies": {"favours_the_defect": "most", "chemical_potentials_from_elements_at_0_K_eV": {"H": -0.71}, "in_equilibrium_with": ["H₂ gas at 1000 K and 1 bar"]}, "unpaired_electrons": {"+1": 0, "0": 1}, "capture_of_a_carrier": {"charge_before": 0, "captures": "hole", "zero_phonon_line_eV": 3.46, "relaxation_energy_eV": 0.74, "mean_phonon_energy_meV": 89, "huang_rhys_factor": 8.3, "classical_barrier_to_nonradiative_capture_eV": 2.49, "emission_peak_if_radiative_eV": 2.72, "emission_width_at_300_K_eV": 0.63}}, "structure": {"cell": {"a": 12.809, "b": 7.478, "c": 7.409, "beta": 124.93}, "sites": [["Fr", "4c", 0.1274, 0, 0.3775], ["Zr", "2a", 0, 0.5262, 0], ["W", "2b", 0, 0.4798, 0.5], ["W", "4c", 0.247, 0.735, 0.9796], ["O", "4c", 0.0617, 0.5257, 0.3288], ["O", "4c", 0.1214, 0.3238, 0.689], ["O", "4c", 0.1275, 0.6922, 0.6924], ["O", "4c", 0.1316, 0.3288, 0.0577], ["O", "4c", 0.1354, 0.718, 0.0659], ["O", "4c", 0.1901, 0.0125, 0.9399]], "relaxed_in": "r²SCAN", "starting_structure": "a guess, made by putting other elements into another crystal's structure, with its cell estimated from like compounds, by learned potentials and a fit to DFT's volumes"}, "ground_state": {"method": "r²SCAN", "program": "our DFT code", "energy_above_hull_meV_per_atom": 0, "magnetic_order": "none"}, "notes_on_the_results": {"notes": ["Aligned by the mean electrostatic potential, HSE06's valence-band top lies 0.71 eV below r²SCAN's, and its conduction-band bottom 0.38 eV above r²SCAN's, whose gap is 3.29 eV with the supercell's settings. These values leave out spin–orbit coupling, which narrows the ground state's gap by 0.05 eV. Unless it is said below, a deep level stays put while those edges move, so its depth changes by that edge's shift.", "At the level (+1/0) the electron is localised on a single W (one with 6 O neighbours). Its energy is taken from the orbital that it fills, in the distorted cell with that orbital empty, since r²SCAN would spread it out, and moves with the conduction-band bottom from r²SCAN to HSE06. It isn't known whether the defect can turn negative, since no starting structure put a second electron into the first one's distortion.", "At a charge of +1, it has 1 O at 0.96 Å. At a charge of 0 the defect has the localised electron. 55% of its orbital is on one W, with 10% on another W and 8% on one O nearby. The first W's 6 bonds to O, of 1.79 to 2.11 Å, lengthen by between 0.00 and 0.09 Å.", "At a charge of 0 the defect can capture a hole from the valence-band top, which frees 3.46 eV. The atoms then move, by 2.4 amu^½ Å in mass-weighted distance, and give 0.74 eV to phonons, so the emission peaks at 2.72 eV. Of that relaxation, 0.34 eV is the correction for the cell's size, mostly for the ions' polarisation beyond it. The motion and its forces are only those within the cell. By the forces that set off that motion, the phonons' mean energy is 89 meV, and so the Huang–Rhys factor is 8.3. That makes the band 0.61 eV wide at half its height in the cold, and 0.63 eV at 300 K. The two states' parabolas cross 2.5 eV up, which is the classical barrier to capture without light. Any error in HSE06's gap passes into these energies. Stiff modes rule the phonons' mean energy, so the Huang–Rhys factor is a lower bound. The hole is taken from its band's edge, though by this method it first traps itself in this crystal, by 0.79 eV, which would lower the zero-phonon line by as much. In our tests in GaN, this method's emission peaks were 0.15 to 0.9 eV too low.", "In r²SCAN the lowest state at a charge of −1 came from the proton's own structure, and lies 0.25 eV below the best from the other starting structures. From +1 to that state the H stays bonded to O, and the highest filled orbital then has its largest share, 27%, on one W.", "These further numbers aren't settled. A state at a charge of −1 isn't counted, since this method can't put a further, loosely held electron on the same footing as the trapped first one. If it is counted, then by r²SCAN's own states, at +1, 0 and −1, without the trapped one, (0/−1) lies 0.15 eV below the conduction-band bottom. A carrier in a wide orbital is counted from its band edge there, and moves with it from r²SCAN to HSE06. The energy of so spread an electron depends on the cell. At its one k-point, the perfect crystal's lowest empty level lies 0.06 eV above the conduction-band bottom.", "By this method an electron also traps itself in the perfect crystal, by 0.53 eV, so no more than the rest of its depth binds it to the defect.", "H₂ is taken as no richer than at 1000 K and 1 bar, and all else is at 0 K. Steam and hydrogen's other gaseous compounds are counted only as solids at 0 K, so in a crystal that hydrogen reduces easily the true formation energy is higher. With the Fermi level less than 2.28 eV above the valence-band top its energy is below zero, so it would form until it had pushed the Fermi level back."]}, "run_times": {"this_property": ["Our DFT code, r²SCAN single point (18 atoms, 3×3×3 k-mesh): 34 s on 4 vCPUs (Intel Xeon).", "Our DFT code, HSE06 single point with band energies (18 atoms, 16 k-points, bands at 2 k-points): 1.7 min on 16 vCPUs (Intel Xeon).", "Our DFT code, r²SCAN single point with band energies (18 atoms, 4×4×4 k-mesh, bands at 4 k-points): 93 s on 4 vCPUs (Intel Xeon).", "Our DFT code, r²SCAN DFPT Γ-point phonons, permittivity and Born charges with their ground state (18 atoms, 3×3×3 k-mesh, 4×4×4 k-mesh for the field's response in a reduced basis): 8.2 min on 16 vCPUs (AMD EPYC).", "pydefect, finite-size charge corrections, 16 runs: 2 to 4 s each on 4 vCPUs (AMD EPYC), summing to 37 s.", "Its runs, timed or not, include those on the perfect crystal, and any on an element, but not those behind its hull of competing phases."]}}